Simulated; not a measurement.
{"formula": "CoF2", "space_group": "P4_2/mnm", "property": "relaxed structure and ground state", "method": {"name": "MS2", "program": "VASP 6.6.1", "in_general": "The crystal is relaxed with density functional theory in VASP, a plane-wave PAW code, using MS2, a meta-GGA functional, with spin. DFT starts from a learned potential's guess (PET-MAD or PET-OMat) where that lies near the starting structure, and from the starting structure too where the guess goes far. A few collinear magnetic orders are tried wherever a moment survives, and the relaxation keeps the starting symmetry unless such an order lowers it. All this is at 0 K, for perfectly ordered crystals, without zero-point energy, spin–orbit coupling, a Hubbard U or long-range dispersion forces. VASP gives the energies, forces and stresses, and our own optimiser moves the atoms and the cell, with the stress corrected for the finite cutoff. In our tests, runs on one structure settled in states up to 0.17 eV per atom apart, and volumes were up to 8% too small."}, "structure": {"cell": {"a": 4.679, "c": 3.195}, "sites": [["Co", "2a", 0, 0, 0], ["F", "4f", 0.305, 0.305, 0]], "relaxed_in": "MS2", "starting_structure": "a measured one from the Crystallography Open Database", "before_relaxation": {"space_group": "P4_2/mnm", "cell": {"a": 4.696, "c": 3.179}, "sites": [["Co", "2a", 0, 0, 0], ["F", "4f", 0.3034, 0.3034, 0]]}}, "values": {"volume_Å3_per_atom": 11.66, "density_g_per_cm3": 4.6, "formation_energy_eV_per_atom": -2.0, "band_gap_eV": 2.26, "least_direct_gap_eV": 2.37, "magnetic_order": "antiferromagnetic", "net_spin_moment_μB_per_formula_unit": 0.0, "largest_atomic_spin_moment_μB": 2.57}, "measured": ["Measured at 293 K: a = 4.696 Å and c = 3.179 Å (O'Toole and Streltsov, Acta Crystallographica B, 2001; COD 2103614). The relaxed volume is 0.2% smaller. In the measured cell, the relaxed fractional coordinates put every atom within 0.02 Å of its measured place."], "notes_on_the_results": {"notes": ["Relaxed CoF₂: space group P4_2/mnm, 6 atoms in the primitive cell, 11.66 Å³ per atom, 4.60 g/cm³", "Neighbours: Co has 6 F (2 at 2.02 and 4 at 2.05 Å) [CoF₆ octahedron, angles 78 to 102°]. F has 3 Co (1 at 2.02 and 2 at 2.05 Å). The shortest Co–Co distance is 3.19 Å.", "Formation energy: −2.000 eV per atom, from ferromagnetic fcc Co (space group Fm-3m, not its usual form) and F₂ molecules.", "Magnetism: antiferromagnetic, with no net moment. Spins are parallel out to 3.19 Å, and opposed in all of the Co–Co pairs at 3.67 Å and in none at 4.68 Å. The spins form alternating (100) layers, 2.3 Å apart. The moments within atomic spheres, whose radii are about 0.4 of each atom's shortest bond and so grow with it, are Co ±2.57 μB.", "This is the lowest state found from ten collinear starts. On the structure relaxed from parallel spins, rougher runs with fewer k-points give the states these energies in meV per Co, by the share of Co–Co pairs that are opposed: this order (none at 3.21 Å, all at 3.67 Å and none at 4.67 Å), −24; half at 3.21 Å, 3/4 at 3.67 Å and none at 4.67 Å, −19.9; all at 3.21 Å, half at 3.67 Å and all at 4.67 Å, −15.7; all at 3.21 Å, half at 3.67 Å and half at 4.67 Å, −15.3; parallel, 0. With each relaxed and with the full k-points, this state lies 24 meV per Co below parallel spins. The list leaves out further states, from −14.0 up.", "Band gap (MS2): 2.26 eV, indirect, from M to A. The least direct gap is 2.37 eV, at R."]}, "run_times": {"this_calculation": ["VASP, MS2 single point, 14 runs: from 74 s (6 atoms, 72 k-points, light settings) to 11 min (24 atoms, 18 k-points, spin-polarised, light settings) on 4 vCPUs (AMD EPYC), summing to 67 min.", "The learned potential PET-OMat, finite-difference Hessian to precondition DFT's relaxation, 2 runs (6 atoms): 8 to 9 s each on 4 vCPUs (AMD EPYC).", "VASP, MS2 relaxation, 2 runs (6 atoms, spin-polarised, 3 steps): 2.6 min (72 k-points) and 4.0 min (300 k-points) on 16 vCPUs.", "VASP, MS2 single point with band energies (6 atoms, 300 k-points, bands at 233 k-points, spin-polarised): 6.3 min on 16 vCPUs (AMD EPYC).", "Together these used 7.9 vCPU-hours."]}}